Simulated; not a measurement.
{"formula": "ZnSeO3", "space_group": "Pnma", "property": "point defect", "of": {"defect": "interstitial O"}, "method": {"name": "HSE06 supercell at one k-point, with the atoms held where r²SCAN left them after a search in PBEsol, and corrected for its size", "program": "VASP 6.6.1, with our DFT code for the band gap and the permittivities, and pydefect 0.10.1 for the correction"}, "notes": ["Charges from 0 to −2 were calculated, in a supercell of 80 atoms whose images lie 10.1 Å apart. There, at one mean-value k-point, away from Γ, VASP relaxed nine defect structures with PBEsol, and then, with r²SCAN, the best at each charge that the defect held. A relaxation stops, often at its first step in the second functional, once it is predicted to gain under 4 meV more in the first or 8 meV in the second, and that gain is counted. One that runs out of steps may have up to 50 meV left. The size correction (after Kumagai and Oba) uses a static permittivity of 10 to 21 by axis.", "Only its likeliest places were calculated, so a lower one may have been missed. Only the nearest neighbours are listed, so longer bonds may be left out.", "The remaining notes are on the crystal's structure and ground state.", "A real form can lie above another if it is made at high pressure or temperature. DFT can also misrank two forms, as r²SCAN puts rutile above anatase, and hcp Co above bcc.", "The gap in r²SCAN is typically 20 to 30% too narrow, by our tests."], "caution": "Some of these results are doubtful; see the notes after them.", "values": {"host_band_gap_eV": 5.18, "stable_charges": [0, -2], "further_charges_may_be_stable": true, "transition_levels": [{"charges": "0/-2", "above_valence_band_eV": 2.97, "below_conduction_band_eV": 2.2}]}, "structure": {"cell": {"a": 5.929, "b": 7.661, "c": 5.046}, "sites": [["Zn", "4a", 0, 0, 0], ["Se", "4c", 0.0271, 0.25, 0.484], ["O", "4c", 0.0743, 0.25, 0.8203], ["O", "8d", 0.1878, 0.0777, 0.3679]], "relaxed_in": "r²SCAN", "starting_structure": "a calculated one from the Materials Project"}, "ground_state": {"method": "r²SCAN", "program": "our DFT code", "energy_above_hull_meV_per_atom": 44, "magnetic_order": "none"}, "notes_on_the_results": {"notes": ["VASP then ran HSE06 on four of the defect's structures and on the perfect cell, with the atoms held. Those are the states that were stable in r²SCAN or might become so, and the hybrid hasn't tested any other charge. The valence-band top is the perfect cell's highest level, moved by r²SCAN's step from its k-point to the true top, and the gap of 5.2 eV is HSE06's by our DFT code.", "As the Fermi level rises through the gap, the defect's charge goes from 0 to −2. (0/−2) lies 2.97 eV above the valence-band top and 2.20 eV below the conduction-band bottom. It takes more than one electron at once (negative U), and there the charge −1 lies 0.32 eV higher. No positive state was found to be stable in the gap.", "Counting from the valence-band top, the study from r²SCAN's energies, in the same gap, has (0/−2) at 2.77 eV.", "At a charge of −2, it has 1 Se at 1.65 Å, and one O atom has moved 1.1 Å away from it. At a charge of 0, it has 1 Se at 1.61 Å.", "At a charge of −2, HSE06 leaves a force of 1.1 eV/Å, net of any in the perfect cell, on an atom, so that state might gain up to some tenths of an eV by relaxing.", "No run was made at a positive charge, since the search stops where PBEsol shows no level of the defect's own for more holes, so such a state isn't ruled out.", "HSE06 often makes so wide a gap too narrow, by a few tenths of an eV or, in the widest, by over 2 eV, so levels may lie further from one edge or both than is given, and one just inside the true gap may be missed.", "The remaining notes are on the crystal's structure and ground state.", "The crystal lies 44 meV per atom above another structure of this formula, a measured one (COD 9017370) in space group Pbca."], "on_the_method": {"known_error": "This sort of defect wasn't checked systematically, but donors' levels deeper than 0.1 eV were 0.3 eV from measured ones on average, and anion vacancies' 0.5 eV."}}, "run_times": {"this_property": ["Our DFT code, r²SCAN single point (20 atoms, 54 k-points): 9 s on 4 vCPUs (Intel Xeon 6975P-C).", "Our DFT code, HSE06 single point with band energies (20 atoms, 24 k-points, bands at 3 k-points): 77 s on 16 vCPUs (Intel Xeon).", "Our DFT code, r²SCAN single point with band energies (20 atoms, 96 k-points, bands at 4 k-points): 12 s on 4 vCPUs (Intel Xeon).", "Our DFT code, r²SCAN DFPT Γ-point phonons, permittivity and Born charges with their ground state (20 atoms, 54 k-points, further k-points of its own for the field's response): 56 s on 16 vCPUs (AMD EPYC).", "pydefect, finite-size charge corrections, 16 runs: 2 to 6 s each on 4 vCPUs (AMD EPYC), summing to 43 s.", "Its runs, timed or not, include those on the perfect crystal, and the semilocal search for the defect's structures."]}}